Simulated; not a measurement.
{"formula": "La2BiNF", "space_group": "I-4m2", "property": "plasma frequency and Fermi velocity", "method": {"name": "r²SCAN", "program": "The DFT code and BoltzTraP2 26.3.1", "known_error": "In our tests on 28 metals, its plasma frequencies missed the measured ones by 13% in the median and were mostly too high, most of all in the magnets Fe and FeSn, at 1.7 and 2.6 times the measured."}, "notes": ["BoltzTraP2 interpolated the bands from 2669 irreducible k-points. The sums over the Fermi surface are at 300 K, without spin–orbit coupling. The plasma frequency is Drude's, unscreened. All electrons are taken to have one mean free path λ, which isn't calculated. Correlations that make electrons heavier are left out."], "structure": {"cell": {"a": 4.084, "c": 14.402}, "sites": [["La", "4e", 0, 0, 0.3392], ["Bi", "2a", 0, 0, 0], ["N", "2c", 0, 0.5, 0.25], ["F", "2d", 0, 0.5, 0.75]], "relaxed_in": "r²SCAN", "starting_structure": "a calculated one from the Alexandria database"}, "values": {"plasma_frequency_eV": 3.92, "rms_fermi_velocity_1e5_m_per_s": 9.16, "resistivity_times_mean_free_path_1e-16_ohm_m2": 29.4, "lowest_plasma_frequency_eV": 0.21, "highest_plasma_frequency_eV": 4.79, "resistivity_times_mean_free_path_along_best_axis_1e-16_ohm_m2": 19.6, "resistivity_times_mean_free_path_along_worst_axis_1e-16_ohm_m2": null}, "ground_state": {"method": "r²SCAN", "program": "dft", "energy_above_hull_meV_per_atom": 42, "magnetic_order": "none"}, "notes_on_the_results": {"notes": ["The plasma frequency is 4.79 eV in the ab plane and 0.21 along c, with a root mean square of 3.92. On their own k-mesh, these sums have 0.17 states per eV and atom at the Fermi level.", "The resistivity times λ is 19.6 × 10⁻¹⁶ Ω m² in the ab plane and 9600 along c, with a harmonic mean of 29.4. A product of over 999 isn't given as a value, since it is only rough, and the k-mesh's noise can make it far too low."]}, "run_times": {"this_property": ["r²SCAN single point with band energies, 6 runs (5 atoms, 400 k-points): from 16 s (bands at 65 k-points) to 26 s (bands at 320 k-points) on 4 vCPUs (AMD EPYC), summing to 2.3 min.", "r²SCAN single point with band energies, 3 runs (5 atoms, 400 k-points): from 10 s (bands at 387 k-points) to 36 s (bands at 2,669 k-points) on 16 vCPUs (AMD EPYC), summing to 60 s.", "BoltzTraP2, band interpolation and Boltzmann transport, 5 runs (5 atoms, 2 bands): from 5 s (65 irreducible k-points) to 54 s (2,669 irreducible k-points) on 4 vCPUs (AMD EPYC), summing to 82 s.", "Together these used 31 vCPU-minutes."]}}